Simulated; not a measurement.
{"formula": "NaBiO2", "space_group": "P2/c", "property": "orbital make-up of the electronic states", "method": {"name": "r²SCAN, with Löwdin's projections of the states", "program": "our DFT code", "known_error": "In our tests on 61 crystals, our DFT code and VASP agreed within 0.05 eV on a centre and 1 point on a share nine times in ten, but another choice of orbitals often changes a share by 10 to 60% of itself, and typically moves a centre by 0.1 eV, or by 0.3 for an early metal's d and 0.7 for a metal's p."}, "notes": ["Our DFT code projects the states on free atoms' orbitals, made orthogonal by Löwdin's method, and our own script averages over energy, so counts and shares are approximate.", "A shell's centre is the mean energy of the middle 80% of its filled states, over all its element's atoms, and its marks are the means around their 10% and 90% points. Its count includes its share of the bonds, so a formally empty shell has one too.", "What a shell has below the lowest energy that is counted, as in the 2s bands of N, O and F, is left out, so its count can be short.", "Energies are from the valence-band top, and states are counted down to −12 eV, or −17 for Bi 6s. A shell may have gaps between its marks, so its centre is a mean and needn't be a level. Weight in a distant band can pull a mark far out, and the centre too.", "The shares of the highest filled and the lowest empty state are means over any states that are degenerate with them. Those within 0.3 eV can differ, since a flatter band nearby can outweigh that state.", "The rest of the states lies in shells that aren't named, such as most elements' outer s, or in no orbital, as between the atoms. Most metals' empty p shells aren't projected on, so their neighbours' counts and shares take in part of that weight.", "These states are calculated without spin–orbit coupling, which would split Bi 6p.", "The remaining notes are on the crystal's structure and ground state.", "The gap in r²SCAN is typically 20 to 30% too narrow, by our tests."], "structure": {"cell": {"a": 5.145, "b": 5.164, "c": 10.624, "beta": 117.86}, "sites": [["Na", "4g", 0.1248, 0.2359, 0.1253], ["Bi", "4g", 0.3879, 0.2419, 0.8771], ["O", "4g", 0.2079, 0.246, 0.628], ["O", "4g", 0.3598, 0.1639, 0.3754]], "relaxed_in": "r²SCAN", "starting_structure": "a calculated one from the Alexandria database"}, "values": {"filled_shells": {"Bi 6s": {"electrons_per_atom": 1.6, "centre_eV": -8.33, "lower_mark_eV": -10.0, "upper_mark_eV": -1.1}, "Bi 6p": {"electrons_per_atom": 1.5, "centre_eV": -3.26, "lower_mark_eV": -4.7, "upper_mark_eV": -0.9}, "O 2p": {"electrons_per_atom": 5.1, "centre_eV": -2.14, "lower_mark_eV": -4.6, "upper_mark_eV": -0.8}}, "shares_within_0.3_eV_of_the_valence_band_top_percent": {"O 2p": 68, "Bi 6p": 16, "Bi 6s": 13, "the rest": 3}, "shares_within_0.3_eV_of_the_conduction_band_bottom_percent": {"Bi 6p": 70, "O 2p": 15, "Bi 6s": 2, "the rest": 13}, "shares_of_the_highest_filled_state_percent": {"O 2p": 64, "Bi 6p": 20, "Bi 6s": 13, "the rest": 3}, "shares_of_the_lowest_empty_state_percent": {"Bi 6p": 70, "O 2p": 15, "Bi 6s": 1, "the rest": 13}}, "ground_state": {"method": "r²SCAN", "program": "our DFT code", "energy_above_hull_meV_per_atom": 0, "magnetic_order": "none"}, "run_times": {"this_property": ["Our DFT code, r²SCAN single point with density of states (16 atoms, 75 k-points, 726-point k-mesh for the density of states): 42 s on 16 vCPUs (Intel Xeon)."]}}